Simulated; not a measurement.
{"material": "amorphous La₀.₉Ba₀.₁O₁.₄₅ on 4H-SiC", "family": "amorphous insulators on GaN and silicon carbide", "design": {"channel": "4H-SiC", "host": "La", "guest": "Ba", "share": 0.1, "nitrogen": 0}, "what": "one cell of amorphous La₀.₉Ba₀.₁O₁.₄₅", "formula": "Ba4La34O55", "method": "Quenched from the melt with the learned potential PET-MAD, which also gave the vibrations, and relaxed with its cell in r²SCAN (our DFT code). The gap with vibrations is from one snapshot, so its difference from the gap at rest is noisy. A gap is at Γ. It passes over one filled level for every 20 anions, and up to as many empty ones that are spread over fewer than ten atoms. The optical permittivity is from r²SCAN in VASP.", "check_against_measurements": {"summary": "Barriers for holes were compared with 18 photoemission values from three groups, mostly of simple oxides on GaN. A change of insulator within one group's values was 0.63 eV off, against 1.03 eV for predicting no change, but among the metal oxides alone it was hardly better than predicting no change. Barriers for electrons failed the same check (1.6 eV off, no better than no change), and oxynitrides, the interface's own dipole and the other properties are unchecked.", "properties": {"barrier for holes": {"bar": "missed, with an error in a change of 0.63 eV, where 0.5 was allowed and predicting no change gives 1.03", "least_change_taken_as_resolved": "0.65 eV"}}, "failed": {"barrier for electrons": "an error in a change of 1.63 eV, against a bar of 0.50 and 1.60 for predicting no change"}}, "known_limit": "Against 12 measured cases on GaN and SiC, ten of this method's conduction edges were within about 0.8 eV, as often high as low. MgO's was about 3 eV too low, and that of an oxide of Al and Ti 1.5 eV too high. So a change in the barrier for electrons between insulators was no better than predicting none.", "caveats": ["By our own rule, a cell is partly crystallised if its cations' strongest Bragg peak is over half a perfect crystal's. Glassy ones have 0.15 to 0.4 of it, and some lie between.", "The hybrid's gaps of these glasses can miss those of real films by about 2 eV either way. Silica's is 9.9 eV against a measured 8.9 (Afanas'ev and Stesmans, 2000), and MgO's barriers on GaN are 2.3 eV for holes and 0.1 for electrons, against a measured 1.2 and 2.8 (Supardan and colleagues, 2019)."], "quench_ps": 13.8, "partly_crystallised": true, "density_g_cm3": 5.703, "optical_permittivity_zz": 3.972, "gap_ev": {"r2scan": 3.405, "hse06": 4.38, "dielectric_dependent_pbe0": 5.126, "dielectric_dependent_pbe0_with_vibrations": 4.813}, "cations": {"Ba": {"anions_around": 5.5, "median_bond_angstrom": 2.695}, "La": {"anions_around": 5.794, "median_bond_angstrom": 2.434}}, "largest_force_left_ev_angstrom": 0.216, "structure_from_learned_potential": {"lattice_angstrom": [[12.174, 0.0, 0.0], [0.0, 12.174, 0.0], [0.0, 0.0, 12.174]], "sites_fractional": [["O", 0.5443, 0.7034, 0.2989], ["O", 0.3204, 0.4231, 0.0093], ["La", 0.9686, 0.3732, 0.7464], ["La", 0.7868, 0.0537, 0.8714], ["La", 0.0892, 0.9564, 0.9346], ["La", 0.874, 0.5335, 0.2395], ["La", 0.9806, 0.5792, 0.5243], ["O", 0.564, 0.3818, 0.0288], ["La", 0.41, 0.8502, 0.3147], ["O", 0.3897, 0.4598, 0.2891], ["O", 0.0635, 0.7215, 0.4057], ["La", 0.2606, 0.4061, 0.6351], ["La", 0.9, 0.0439, 0.4191], ["La", 0.1489, 0.846, 0.522], ["O", 0.7931, 0.7092, 0.262], ["O", 0.9437, 0.9379, 0.8125], ["O", 0.3647, 0.3116, 0.5189], ["La", 0.1426, 0.4976, 0.0647], ["O", 0.9041, 0.3495, 0.1671], ["La", 0.5857, 0.8159, 0.8436], ["Ba", 0.0624, 0.7613, 0.199], ["O", 0.3153, 0.761, 0.4575], ["O", 0.8184, 0.6831, 0.5471], ["La", 0.0397, 0.1019, 0.6759], ["O", 0.7688, 0.9297, 0.5075], ["O", 0.4919, 0.681, 0.9612], ["O", 0.0294, 0.0792, 0.0518], ["La", 0.8541, 0.8368, 0.6647], ["O", 0.9732, 0.6032, 0.089], ["O", 0.7128, 0.9332, 0.7411], ["O", 0.3467, 0.5722, 0.7359], ["O", 0.9204, 0.4481, 0.4033], ["O", 0.4728, 0.8911, 0.1393], ["O", 0.1448, 0.2807, 0.1171], ["La", 0.777, 0.3208, 0.4731], ["La", 0.5017, 0.0417, 0.0347], ["La", 0.332, 0.981, 0.7361], ["Ba", 0.8839, 0.6169, 0.9045], ["O", 0.4868, 0.8626, 0.6821], ["O", 0.6586, 0.9373, 0.9761], ["O", 0.2053, 0.0186, 0.5892], ["La", 0.1746, 0.6444, 0.7769], ["O", 0.5518, 0.179, 0.1803], ["La", 0.6074, 0.0081, 0.6056], ["La", 0.2469, 0.2587, 0.908], ["O", 0.4083, 0.9249, 0.91], ["O", 0.9125, 0.1796, 0.5325], ["O", 0.5594, 0.9221, 0.4169], ["O", 0.7765, 0.1954, 0.0093], ["O", 0.589, 0.4395, 0.7693], ["O", 0.0016, 0.5907, 0.7284], ["La", 0.5489, 0.516, 0.3738], ["La", 0.7229, 0.2766, 0.1751], ["O", 0.6173, 0.4162, 0.5279], ["O", 0.2779, 0.7203, 0.2152], ["O", 0.9892, 0.9421, 0.5641], ["O", 0.3465, 0.1664, 0.0484], ["O", 0.1134, 0.5142, 0.254], ["O", 0.6437, 0.1692, 0.7763], ["La", 0.695, 0.5557, 0.6515], ["O", 0.7665, 0.1597, 0.323], ["Ba", 0.6365, 0.7493, 0.1207], ["O", 0.6992, 0.4318, 0.2926], ["O", 0.0986, 0.3919, 0.9011], ["La", 0.2487, 0.5903, 0.3539], ["La", 0.1962, 0.0927, 0.1726], ["O", 0.8499, 0.4157, 0.8938], ["La", 0.4104, 0.7075, 0.6087], ["O", 0.3692, 0.3296, 0.7834], ["O", 0.5725, 0.6493, 0.5288], ["O", 0.6269, 0.1812, 0.5112], ["La", 0.5199, 0.2819, 0.6433], ["O", 0.4273, 0.0969, 0.6152], ["La", 0.3335, 0.7811, 0.0363], ["O", 0.9329, 0.1922, 0.8162], ["La", 0.4183, 0.3301, 0.1437], ["O", 0.1815, 0.5565, 0.5457], ["O", 0.1219, 0.2793, 0.6513], ["O", 0.2347, 0.8032, 0.6935], ["O", 0.1917, 0.9133, 0.0923], ["La", 0.285, 0.1404, 0.4745], ["La", 0.9701, 0.2596, 0.0106], ["La", 0.5702, 0.1, 0.3504], ["La", 0.6948, 0.7689, 0.417], ["O", 0.728, 0.6988, 0.7869], ["Ba", 0.0584, 0.3158, 0.3164], ["O", 0.8417, 0.435, 0.6198], ["O", 0.1131, 0.1049, 0.3455], ["O", 0.3677, 0.0597, 0.3255], ["O", 0.1827, 0.0791, 0.8293], ["La", 0.4502, 0.4995, 0.8896], ["O", 0.1847, 0.673, 0.9606], ["La", 0.6866, 0.3236, 0.8874]]}, "structure_after_r2scan": {"lattice_angstrom": [[12.469, 0.019, 0.034], [0.019, 11.491, 0.408], [0.034, 0.408, 12.517]], "sites_fractional": [["O", 0.4862, 0.6141, 0.3452], ["O", 0.3001, 0.4245, 0.0124], ["La", 0.9663, 0.3865, 0.7738], ["La", 0.7858, 0.067, 0.8607], ["La", 0.0858, 0.9454, 0.9371], ["La", 0.8677, 0.5553, 0.2294], ["La", 0.993, 0.5981, 0.5181], ["O", 0.551, 0.4258, 0.066], ["La", 0.3955, 0.8486, 0.2986], ["O", 0.359, 0.3488, 0.319], ["O", 0.0372, 0.7679, 0.4251], ["La", 0.2686, 0.4091, 0.6453], ["La", 0.9111, 0.0245, 0.4043], ["La", 0.1659, 0.911, 0.4719], ["O", 0.7366, 0.6888, 0.2532], ["O", 0.9297, 0.8968, 0.8466], ["O", 0.4133, 0.3496, 0.5504], ["La", 0.1388, 0.496, 0.0864], ["O", 0.8231, 0.4177, 0.1103], ["La", 0.5899, 0.8195, 0.8365], ["Ba", 0.0949, 0.7675, 0.2293], ["O", 0.289, 0.7504, 0.4284], ["O", 0.8126, 0.687, 0.5543], ["La", 0.0573, 0.1242, 0.6578], ["O", 0.7399, 0.9276, 0.4316], ["O", 0.4776, 0.6863, 0.9488], ["O", 0.0788, 0.1194, 0.0181], ["La", 0.8652, 0.8345, 0.6747], ["O", 0.9898, 0.6379, 0.102], ["O", 0.7237, 0.9671, 0.7043], ["O", 0.3259, 0.5845, 0.7236], ["O", 0.9322, 0.4664, 0.3886], ["O", 0.5014, 0.9052, 0.15], ["O", 0.1072, 0.2982, 0.1741], ["La", 0.8196, 0.3316, 0.4858], ["La", 0.5201, 0.0618, 0.0036], ["La", 0.3371, 0.9936, 0.7204], ["Ba", 0.8999, 0.6555, 0.9165], ["O", 0.4907, 0.8558, 0.6737], ["O", 0.6596, 0.9432, 0.9499], ["O", 0.226, 0.0978, 0.5597], ["La", 0.175, 0.7006, 0.7518], ["O", 0.5616, 0.1714, 0.1588], ["La", 0.6002, 0.9856, 0.5625], ["La", 0.2174, 0.2482, 0.9098], ["O", 0.4218, 0.9446, 0.891], ["O", 0.9599, 0.1954, 0.4882], ["O", 0.5246, 0.8497, 0.4378], ["O", 0.7939, 0.1934, 0.0118], ["O", 0.5811, 0.4467, 0.8033], ["O", 0.0055, 0.6395, 0.7207], ["La", 0.5455, 0.4452, 0.4446], ["La", 0.7023, 0.2927, 0.2028], ["O", 0.6566, 0.3577, 0.5838], ["O", 0.3209, 0.6979, 0.1882], ["O", 0.9976, 0.9554, 0.5775], ["O", 0.3334, 0.1647, 0.0525], ["O", 0.1408, 0.5323, 0.2605], ["O", 0.6176, 0.1894, 0.8627], ["La", 0.7197, 0.5433, 0.6837], ["O", 0.788, 0.1383, 0.2887], ["Ba", 0.5611, 0.6411, 0.1508], ["O", 0.701, 0.4135, 0.3405], ["O", 0.0603, 0.3857, 0.947], ["La", 0.2941, 0.5597, 0.3479], ["La", 0.1881, 0.089, 0.1819], ["O", 0.8141, 0.464, 0.8495], ["La", 0.4179, 0.7193, 0.5725], ["O", 0.3657, 0.3222, 0.8014], ["O", 0.5782, 0.6055, 0.5568], ["O", 0.5511, 0.113, 0.4046], ["La", 0.5304, 0.2747, 0.7099], ["O", 0.4625, 0.1074, 0.6225], ["La", 0.3393, 0.8066, 0.0205], ["O", 0.9184, 0.1925, 0.7727], ["La", 0.4087, 0.313, 0.1423], ["O", 0.1725, 0.4981, 0.504], ["O", 0.135, 0.3035, 0.729], ["O", 0.2552, 0.8375, 0.6393], ["O", 0.1972, 0.9154, 0.1006], ["La", 0.3762, 0.1703, 0.4514], ["La", 0.9569, 0.2603, 0.0627], ["La", 0.6311, 0.0133, 0.2819], ["La", 0.6828, 0.726, 0.4239], ["O", 0.7388, 0.7116, 0.7848], ["Ba", 0.103, 0.33, 0.3731], ["O", 0.8792, 0.4443, 0.6146], ["O", 0.065, 0.0056, 0.307], ["O", 0.3, 0.0196, 0.3399], ["O", 0.1796, 0.0556, 0.8114], ["La", 0.4265, 0.5062, 0.8858], ["O", 0.1879, 0.7599, 0.9176], ["La", 0.6885, 0.3591, 0.9448]]}, "run_times": ["r²SCAN and HSE06 on the channel's crystal in our DFT code (8 atoms): 8 s on 16 vCPUs (Intel Xeon).", "melt, quench and vibrations of the glass with PET-MAD, 6 runs (93 atoms): 1,016 to 1,353 s each on 4 vCPUs (AMD EPYC).", "r²SCAN relaxation of the glass in our DFT code, 6 runs (93 atoms): 208 to 926 s each on 16 vCPUs (Intel Xeon).", "levels of the glass in our DFT code, once with HSE06 and twice with dielectric-dependent PBE0, 6 runs (93 atoms): 450 to 1,566 s each on 16 vCPUs (Intel Xeon).", "melt and quench of the insulator on the channel with PET-MAD, 10 runs (261 atoms): 1,028 to 2,006 s each on 16 vCPUs (AMD EPYC).", "r²SCAN relaxation of the stack in our DFT code, 10 runs (357 atoms): 230 to 649 s each on 16 vCPUs (Intel Xeon)."]}